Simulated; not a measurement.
{"formula": "FePdO4", "space_group": "I4_1md", "property": "plasma frequency and Fermi velocity", "method": {"name": "r²SCAN+U (U = 2.5 eV on Fe)", "program": "The DFT code and BoltzTraP2 26.3.1", "known_error": "In our tests on 28 metals, its plasma frequencies missed the measured ones by 13% in the median and were mostly too high, most of all in the magnets Fe and FeSn, at 1.7 and 2.6 times the measured."}, "notes": ["BoltzTraP2 interpolated the bands from 405 irreducible k-points. The sums over the Fermi surface are at 300 K, without spin–orbit coupling. The plasma frequency is Drude's, unscreened. All electrons are taken to have one mean free path λ, which isn't calculated. Correlations that make electrons heavier are left out.", "These figures depend on the U, and this method can leave a real Mott insulator metallic.", "These are the figures of the magnetic order that is given, and can change much with that order.", "The remaining notes are on the crystal's structure and ground state.", "r²SCAN+U can choose the wrong magnetic order, or give one to a crystal that really has none."], "caution": "Some of these results are doubtful; see the notes after them.", "structure": {"cell": {"a": 6.378, "c": 6.06}, "sites": [["Fe", "4a", 0, 0, 0], ["Pd", "4a", 0, 0, 0.4964], ["O", "8b", 0, 0.1914, 0.7552], ["O", "8b", 0, 0.1921, 0.2384]], "relaxed_in": "r²SCAN+U (U = 2.5 eV on Fe)", "starting_structure": "a calculated one from the Alexandria database"}, "values": {"plasma_frequency_eV": 1.29, "rms_fermi_velocity_1e5_m_per_s": 1.83, "resistivity_times_mean_free_path_1e-16_ohm_m2": 62.3, "lowest_plasma_frequency_eV": 0.95, "highest_plasma_frequency_eV": 1.43, "resistivity_times_mean_free_path_along_best_axis_1e-16_ohm_m2": 54.5, "resistivity_times_mean_free_path_along_worst_axis_1e-16_ohm_m2": 86.9, "spin_polarisation_of_current_percent": 60}, "ground_state": {"method": "r²SCAN+U", "program": "dft", "energy_above_hull_meV_per_atom": 95, "magnetic_order": "ferromagnetic"}, "notes_on_the_results": {"notes": ["The plasma frequency is 1.43 eV in the ab plane and 0.95 along c, with a root mean square of 1.29.", "The resistivity times λ is 54.5 × 10⁻¹⁶ Ω m² in the ab plane and 86.9 along c, with a harmonic mean of 62.3.", "The mean plasma frequency is 1.15 eV for the majority spin and 0.58 eV for the minority spin, which add in squares. In these sums the two spins have 0.11 and 0.09 states per eV and atom, with root-mean-square velocities of 2.20 and 1.23 × 10⁵ m/s. With one relaxation time, the current's spin polarisation is 60%, in favour of the majority spin.", "In this method it has few carriers, whose number rests on a slight overlap of the bands, so these figures are only rough.", "The remaining notes are on the crystal's structure and ground state.", "The crystal comes out as a metal with its U, which suits insulators: a U favours moments, and an order of charges or orbitals that would open a gap can be missed."]}, "run_times": {"this_property": ["r²SCAN+U single point with band energies, 5 runs (12 atoms, 768 k-points, spin-polarised): from 27 s (bands at 66 k-points) to 47 s (bands at 405 k-points) on 16 vCPUs (AMD EPYC), summing to 3.0 min.", "BoltzTraP2, band interpolation and Boltzmann transport, 3 runs (12 atoms, 7 bands): from 4 s (66 irreducible k-points) to 6 s (405 irreducible k-points) on 4 vCPUs (AMD EPYC), summing to 14 s.", "Together these used 50 vCPU-minutes."]}}